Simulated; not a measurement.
{"formula": "RbCu2IBr2", "space_group": "P2_1/m", "property": "orbital make-up of the electronic states", "method": {"name": "r²SCAN+rVV10, with Löwdin's projections of the states", "program": "our DFT code", "known_error": "In our tests on 61 crystals, our DFT code and VASP agreed within 0.05 eV on a centre and 1 point on a share nine times in ten, but another choice of orbitals often changes a share by 10 to 60% of itself, and typically moves a centre by 0.1 eV, or by 0.3 for an early metal's d and 0.7 for a metal's p."}, "notes": ["Our DFT code projects the states on free atoms' orbitals, made orthogonal by Löwdin's method, and our own script averages over energy, so counts and shares are approximate.", "A shell's centre is the mean energy of the middle 80% of its filled states, over all its element's atoms, and its marks are the means around their 10% and 90% points. Its count includes its share of the bonds, so a formally empty shell has one too.", "Energies are from the valence-band top, and states are counted down to −12 eV, or −17 for Rb 4p, I 5p and Br 4p. A shell may have gaps between its marks, so its centre is a mean and needn't be a level. Weight in a distant band can pull a mark far out, and the centre too.", "The shares of the highest filled and the lowest empty state are means over any states that are degenerate with them. Those within 0.3 eV can differ, since a flatter band nearby can outweigh that state.", "These states are calculated without spin–orbit coupling, which would split Br 4p, I 5p and Rb 4p.", "The remaining notes are on the crystal's structure and ground state.", "r²SCAN+rVV10 puts Cu's and Ag's filled d levels too high, so such a compound's gap is typically 1 to 2 eV too narrow, and can close."], "caution": "Some of these results are doubtful; see the notes after them.", "values": {"filled_shells": {"Rb 4p": {"electrons_per_atom": 6.0, "centre_eV": -10.77, "lower_mark_eV": -10.8, "upper_mark_eV": -10.7}, "Cu 3d": {"electrons_per_atom": 9.9, "centre_eV": -1.33, "lower_mark_eV": -3.2, "upper_mark_eV": -0.4}, "I 5p": {"electrons_per_atom": 5.4, "centre_eV": -3.45, "lower_mark_eV": -5.1, "upper_mark_eV": -0.4}, "Br 4p": {"electrons_per_atom": 5.6, "centre_eV": -3.0, "lower_mark_eV": -4.4, "upper_mark_eV": -0.7}}, "shares_within_0.3_eV_of_the_valence_band_top_percent": {"Cu 3d": 62, "Br 4p": 19, "I 5p": 18, "the rest": 2}, "shares_within_0.3_eV_of_the_conduction_band_bottom_percent": {"I 5p": 13, "Br 4p": 5, "Cu 3d": 3, "the rest": 79}, "shares_of_the_highest_filled_state_percent": {"Cu 3d": 54, "I 5p": 32, "Br 4p": 12, "the rest": 1}, "shares_of_the_lowest_empty_state_percent": {"I 5p": 11, "Cu 3d": 3, "Br 4p": 3, "the rest": 83}}, "structure": {"cell": {"a": 7.845, "b": 5.453, "c": 8.429, "beta": 109.66}, "sites": [["Rb", "2e", 0.1676, 0.25, 0.3491], ["Cu", "4f", 0.3904, 0.5002, 0.848], ["I", "2e", 0.6952, 0.25, 0.9172], ["Br", "2e", 0.109, 0.25, 0.7341], ["Br", "2e", 0.6185, 0.25, 0.4]], "relaxed_in": "r²SCAN+rVV10", "starting_structure": "a calculated one from the Open Quantum Materials Database"}, "ground_state": {"method": "r²SCAN+rVV10", "program": "our DFT code", "energy_above_hull_meV_per_atom": 0, "magnetic_order": "none"}, "notes_on_the_results": {"notes": ["The highest energy at which Rb 4p holds most of the states is −10.68 eV, and the next band begins 4.95 eV above that.", "The rest of the states lies in shells that aren't named, such as most elements' outer s, or in no orbital, as between the atoms. At the conduction-band bottom it is so large that the named shells are a poor description. Most metals' empty p shells aren't projected on, so their neighbours' counts and shares take in part of that weight."]}, "run_times": {"this_property": ["Our DFT code, r²SCAN+rVV10 single point with density of states (12 atoms, 80 k-points, 560-point k-mesh for the density of states): 76 s on 16 vCPUs (Intel Xeon)."]}}